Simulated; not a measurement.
{"formula": "CaAg2O4", "space_group": "I4_1/a", "property": "electronic permittivity and Born charges", "method": {"name": "HSE06 perturbation theory, with the ions held, on the structure from r²SCAN", "program": "dft", "known_error": "In our tests of HSE06 on 19 crystals without moments, the electronic permittivity was typically 2% from the measured one, and at worst 35% too low."}, "notes": ["The indices and the reflectance, at normal incidence, hold well below the gap and above the vibrations, and the polarisability is by Clausius and Mossotti's relation. A single permittivity is a mean over directions, and the single index and the reflectance follow from the mean electronic permittivity. The principal indices are listed lowest first, and the birefringence is their spread.", "Tensors have x along a and y in the plane of a and b, and a Born tensor is that of the atom at its site's listed position, with a row for each direction of the field.", "The structure's stability wasn't tested in HSE06.", "The remaining notes are on the crystal's structure and ground state.", "In our tests on oxides and fluorides of Cu or Ag that is beyond divalent, the gap in r²SCAN was typically 45 to 65% narrower than HSE06's, which may itself be too wide."], "caution": "Some of these results are doubtful; see the notes after them.", "values": {"electronic_permittivity": 6.67, "refractive_index": 2.58, "principal_refractive_indices": [2.407, 2.407, 2.901], "birefringence": 0.494, "reflectance_below_the_gap": 0.195, "electronic_polarisability_Å3_per_formula_unit": 13.8, "electronic_permittivity_tensor": [[5.79, 0, 0], [0, 5.79, 0], [0, 0, 8.41]], "born_charges_e": [{"site": "Ag", "mean": 2.29, "tensor": [[2.99, 0.76, -0.44], [0.73, 0.94, 0.79], [0.72, 0.15, 2.96]]}, {"site": "Ca", "mean": 2.6, "tensor": [[2.68, -0.11, 0], [0.11, 2.68, 0], [0, 0, 2.43]]}, {"site": "O", "mean": -1.8, "tensor": [[-1.45, 0.37, 0.77], [0.33, -1.85, -0.69], [0.59, -0.6, -2.09]]}]}, "structure": {"origin_choice": 2, "cell": {"a": 5.939, "c": 10.056}, "sites": [["Ag", "8c", 0, 0, 0], ["Ca", "4b", 0, 0.25, 0.625], ["O", "16f", 0.1488, 0.0456, 0.8233]], "relaxed_in": "r²SCAN", "starting_structure": "a calculated one from the Materials Project"}, "ground_state": {"method": "r²SCAN", "program": "dft", "energy_above_hull_meV_per_atom": 0, "magnetic_order": "none"}, "notes_on_the_results": {"notes": ["Where the gap without exact exchange is narrow or closed, as it is here, HSE06's electronic permittivity can be far off.", "The remaining notes are on the crystal's structure and ground state.", "Learned potentials relaxed some other structures of this formula and put them higher, and DFT didn't calculate them, so one may still be lower."]}, "run_times": {"this_property": ["HSE06 single point (14 atoms, 4×4×4 k-mesh): 26 s on 16 vCPUs (AMD EPYC).", "HSE06 DFPT permittivity and Born charges with their ground state (14 atoms, 4×4×4 k-mesh, further k-points of its own for the field's response): 59 s on 32 vCPUs (AMD EPYC).", "Together these used 38 vCPU-minutes."]}}